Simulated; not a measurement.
{"formula": "Li3Fe(CO3)(PO4)", "space_group": "P2_1/m", "property": "Bader charges", "method": {"name": "r²SCAN+U (U = 2.5 eV on Fe), with Bader's analysis of the density", "program": "our DFT code", "known_error": "In our tests on over 100 crystals, our DFT code's and VASP's mean charges of an element differed by 0.01 e in the median, and by about 0.3 e at most, in perchlorates, where our DFT code's match a calculation with all the electrons."}, "notes": ["Sites are numbered by element in the order of the structure's list, and are given only where an element's atoms differ by 0.05 e or more.", "A Bader charge is not an oxidation state: in a salt it's usually smaller, and in an alloy it also counts how the atoms share the space.", "Our own script averages the atoms' charges, and gives any maximum of the density on a bond between two like atoms of a non-metal or metalloid to those atoms.", "The remaining notes are on the crystal's structure and ground state.", "In our tests on oxides, the gap in r²SCAN with a U missed measured ones by 0.5 eV on average, and was about as often too wide as too narrow.", "r²SCAN+U can choose the wrong magnetic order, or give one to a crystal that really has none."], "structure": {"cell": {"a": 4.96, "b": 6.341, "c": 8.498, "beta": 97.09}, "sites": [["Li", "2e", 0.1964, 0.25, 0.1035], ["Li", "4f", 0.2715, 0.5146, 0.7277], ["Fe", "2e", 0.7872, 0.25, 0.6697], ["C", "2e", 0.6623, 0.25, 0.9629], ["P", "2e", 0.2677, 0.25, 0.4086], ["O", "2e", 0.1683, 0.25, 0.5707], ["O", "2e", 0.4795, 0.25, 0.8396], ["O", "2e", 0.5821, 0.25, 0.4285], ["O", "2e", 0.592, 0.25, 0.1036], ["O", "2e", 0.9115, 0.25, 0.9388], ["O", "4f", 0.1574, 0.0616, 0.3036]], "relaxed_in": "r²SCAN+U (U = 2.5 eV on Fe)", "starting_structure": "a calculated one from the Materials Project"}, "values": {"mean_charges_e": {"Li": 0.91, "Fe": 1.51, "C": 2.35, "P": 3.87, "O": -1.5}, "charges_of_unlike_sites_e": {"O1": -1.6, "O2": -1.36, "O3": -1.59, "O4": -1.4, "O5": -1.34, "O6": -1.59}, "mean_basin_volumes_Å3": {"Li": 3.4, "Fe": 9.9, "C": 3.3, "P": 2.8, "O": 15.2}}, "ground_state": {"method": "r²SCAN+U", "program": "our DFT code", "energy_above_hull_meV_per_atom": 51, "magnetic_order": "antiferromagnetic"}, "run_times": {"this_property": ["Our DFT code, r²SCAN+U single point with Bader charges (52 atoms, 80 k-points, spin-polarised): 2.6 min on 16 vCPUs (Intel Xeon)."]}}